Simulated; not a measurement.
{"material": "amorphous Zr₀.₉Ti₀.₁O₂ on GaN", "family": "amorphous insulators on GaN and silicon carbide", "design": {"channel": "GaN", "host": "Zr", "guest": "Ti", "share": 0.1, "nitrogen": 0}, "what": "one periodic stack of amorphous Zr₀.₉Ti₀.₁O₂ and GaN(0001), with two interfaces", "formula": "Ga120Ti4Zr31H18N120O79", "method": "Quenched from the melt with the learned potential PET-MAD, and partly relaxed in r²SCAN with the channel's inner planes held. The barriers use this stack's line-up, HSE06 edges for the channel, and dielectric-dependent PBE0 edges for the vibrating glass. The channel is two mirrored halves, whose backs are capped with hydrogen and face each other across a gap.", "check_against_measurements": {"summary": "Barriers for holes were compared with 18 photoemission values from three groups, mostly of simple oxides on GaN. A change of insulator within one group's values was 0.63 eV off, against 1.03 eV for predicting no change, but among the metal oxides alone it was hardly better than predicting no change. Barriers for electrons failed the same check (1.6 eV off, no better than no change), and oxynitrides, the interface's own dipole and the other properties are unchecked.", "properties": {"barrier for holes": {"bar": "missed, with an error in a change of 0.63 eV, where 0.5 was allowed and predicting no change gives 1.03", "least_change_taken_as_resolved": "0.65 eV"}}, "failed": {"barrier for electrons": "an error in a change of 1.63 eV, against a bar of 0.50 and 1.60 for predicting no change"}}, "known_limit": "Against 12 measured cases on GaN and SiC, ten of this method's conduction edges were within about 0.8 eV, as often high as low. MgO's was about 3 eV too low, and that of an oxide of Al and Ti 1.5 eV too high. So a change in the barrier for electrons between insulators was no better than predicting none.", "caveats": ["By our own rule, a cell is partly crystallised if its cations' strongest Bragg peak is over half a perfect crystal's. Glassy ones have 0.15 to 0.4 of it, and some lie between.", "The hybrid's gaps of these glasses can miss those of real films by about 2 eV either way. Silica's is 9.9 eV against a measured 8.9 (Afanas'ev and Stesmans, 2000), and MgO's barriers on GaN are 2.3 eV for holes and 0.1 for electrons, against a measured 1.2 and 2.8 (Supardan and colleagues, 2019)."], "against_photoemission": "This very pair wasn't compared. In the check's ZrO₂ on GaN, the insulator's conduction edge over the channel's valence edge is 0.32 eV below one group's measured value, and the barrier for holes is 0.75 eV above one group's measured value. This design may miss by another amount.", "quench_ps": 13.8, "partly_crystallised": false, "strongest_bragg_peak_of_the_cations": 0.36, "barriers_ev": {"electrons": 1.068, "holes": 1.305}, "r2scan_gap_at_one_k_point_ev": 2.371, "largest_force_left_ev_angstrom": 0.056, "structure_from_learned_potential": {"lattice_angstrom": [[9.567, 5.524, 0.0], [-9.567, 5.524, 0.0], [0.0, 0.0, 44.748]], "sites_fractional": [["Ga", 0.0021, 0.502, 0.6274], ["Ga", 0.1637, 0.8332, 0.6286], ["Ga", 0.9994, 0.0051, 0.6255], ["Ga", 0.1654, 0.3382, 0.6252], ["Ga", 0.3267, 0.6661, 0.6247], ["Ga", 0.3303, 0.1724, 0.6289], ["Ga", 0.4993, 0.5049, 0.6264], ["Ga", 0.6652, 0.8352, 0.6268], ["Ga", 0.4969, 0.9977, 0.6298], ["Ga", 0.6583, 0.3315, 0.6261], ["Ga", 0.8328, 0.6715, 0.6278], ["Ga", 0.8299, 0.1738, 0.6283], ["N", 0.1633, 0.6692, 0.6115], ["N", 0.3317, 0.0038, 0.6154], ["N", 0.1654, 0.1703, 0.6124], ["N", 0.3324, 0.5021, 0.6118], ["N", 0.4979, 0.8328, 0.6128], ["N", 0.4946, 0.3357, 0.612], ["N", 0.6677, 0.6707, 0.6126], ["N", 0.8303, 0.0049, 0.6136], ["N", 0.6592, 0.1642, 0.6128], ["N", 0.8314, 0.5013, 0.6147], ["N", 0.9989, 0.8372, 0.6128], ["N", 0.9979, 0.3356, 0.6121], ["Ga", 0.166, 0.6671, 0.5686], ["Ga", 0.3335, 0.0006, 0.5705], ["Ga", 0.1672, 0.1672, 0.5688], ["Ga", 0.3336, 0.5002, 0.5685], ["Ga", 0.5, 0.8338, 0.5692], ["Ga", 0.4988, 0.3332, 0.569], ["Ga", 0.6671, 0.6672, 0.569], ["Ga", 0.8328, 0.001, 0.5694], ["Ga", 0.6653, 0.1656, 0.5695], ["Ga", 0.8333, 0.5003, 0.5698], ["Ga", 0.0003, 0.8336, 0.5692], ["Ga", 0.9993, 0.3334, 0.5689], ["N", 0.0, 0.5, 0.5547], ["N", 0.1667, 0.8333, 0.5547], ["N", 0.0, 0.0, 0.5547], ["N", 0.1667, 0.3333, 0.5547], ["N", 0.3333, 0.6667, 0.5547], ["N", 0.3333, 0.1667, 0.5547], ["N", 0.5, 0.5, 0.5547], ["N", 0.6667, 0.8333, 0.5547], ["N", 0.5, 0.0, 0.5547], ["N", 0.6667, 0.3333, 0.5547], ["N", 0.8333, 0.6667, 0.5547], ["N", 0.8333, 0.1667, 0.5547], ["Ga", 0.0, 0.5, 0.5109], ["Ga", 0.1667, 0.8333, 0.5109], ["Ga", 0.0, 0.0, 0.5109], ["Ga", 0.1667, 0.3333, 0.5109], ["Ga", 0.3333, 0.6667, 0.5109], ["Ga", 0.3333, 0.1667, 0.5109], ["Ga", 0.5, 0.5, 0.5109], ["Ga", 0.6667, 0.8333, 0.5109], ["Ga", 0.5, 0.0, 0.5109], ["Ga", 0.6667, 0.3333, 0.5109], ["Ga", 0.8333, 0.6667, 0.5109], ["Ga", 0.8333, 0.1667, 0.5109], ["N", 0.1667, 0.6667, 0.4966], ["N", 0.3333, 1.0, 0.4966], ["N", 0.1667, 0.1667, 0.4966], ["N", 0.3333, 0.5, 0.4966], ["N", 0.5, 0.8333, 0.4966], ["N", 0.5, 0.3333, 0.4966], ["N", 0.6667, 0.6667, 0.4966], ["N", 0.8333, 1.0, 0.4966], ["N", 0.6667, 0.1667, 0.4966], ["N", 0.8333, 0.5, 0.4966], ["N", 0.0, 0.8333, 0.4966], ["N", 1.0, 0.3333, 0.4966], ["Ga", 0.1667, 0.6667, 0.4529], ["Ga", 0.3333, 1.0, 0.4529], ["Ga", 0.1667, 0.1667, 0.4529], ["Ga", 0.3333, 0.5, 0.4529], ["Ga", 0.5, 0.8333, 0.4529], ["Ga", 0.5, 0.3333, 0.4529], ["Ga", 0.6667, 0.6667, 0.4529], ["Ga", 0.8333, 1.0, 0.4529], ["Ga", 0.6667, 0.1667, 0.4529], ["Ga", 0.8333, 0.5, 0.4529], ["Ga", 0.0, 0.8333, 0.4529], ["Ga", 1.0, 0.3333, 0.4529], ["N", 0.0, 0.5, 0.4386], ["N", 0.1667, 0.8333, 0.4386], ["N", 0.0, 0.0, 0.4386], ["N", 0.1667, 0.3333, 0.4386], ["N", 0.3333, 0.6667, 0.4386], ["N", 0.3333, 0.1667, 0.4386], ["N", 0.5, 0.5, 0.4386], ["N", 0.6667, 0.8333, 0.4386], ["N", 0.5, 0.0, 0.4386], ["N", 0.6667, 0.3333, 0.4386], ["N", 0.8333, 0.6667, 0.4386], ["N", 0.8333, 0.1667, 0.4386], ["Ga", 0.0, 0.5, 0.3949], ["Ga", 0.1667, 0.8333, 0.3949], ["Ga", 0.0, 0.0, 0.3949], ["Ga", 0.1667, 0.3333, 0.3949], ["Ga", 0.3333, 0.6667, 0.3949], ["Ga", 0.3333, 0.1667, 0.3949], ["Ga", 0.5, 0.5, 0.3949], ["Ga", 0.6667, 0.8333, 0.3949], ["Ga", 0.5, 0.0, 0.3949], ["Ga", 0.6667, 0.3333, 0.3949], ["Ga", 0.8333, 0.6667, 0.3949], ["Ga", 0.8333, 0.1667, 0.3949], ["N", 0.1667, 0.6667, 0.3805], ["N", 0.3333, 1.0, 0.3805], ["N", 0.1667, 0.1667, 0.3805], ["N", 0.3333, 0.5, 0.3805], ["N", 0.5, 0.8333, 0.3805], ["N", 0.5, 0.3333, 0.3805], ["N", 0.6667, 0.6667, 0.3805], ["N", 0.8333, 1.0, 0.3805], ["N", 0.6667, 0.1667, 0.3805], ["N", 0.8333, 0.5, 0.3805], ["N", 0.0, 0.8333, 0.3805], ["N", 1.0, 0.3333, 0.3805], ["H", 0.3333, 1.0, 0.3578], ["H", 0.1667, 0.1667, 0.3578], ["H", 0.3333, 0.5, 0.3578], ["H", 0.5, 0.8333, 0.3578], ["H", 0.6667, 0.6667, 0.3578], ["H", 0.6667, 0.1667, 0.3578], ["H", 0.8333, 0.5, 0.3578], ["H", 0.0, 0.8333, 0.3578], ["H", 1.0, 0.3333, 0.3578], ["Ga", 0.005, 0.5004, 0.999], ["Ga", 0.1711, 0.8307, 0.999], ["Ga", 0.0038, 0.001, 0.9999], ["Ga", 0.1705, 0.335, 0.0004], ["Ga", 0.3367, 0.6673, 0.0038], ["Ga", 0.3337, 0.1645, 0.0003], ["Ga", 0.5035, 0.495, 0.0011], ["Ga", 0.6681, 0.8302, 0.0009], ["Ga", 0.5024, 0.0015, 0.0009], ["Ga", 0.6757, 0.3347, 0.9997], ["Ga", 0.8371, 0.6654, 0.9991], ["Ga", 0.8352, 0.1609, 0.0001], ["N", 0.1682, 0.6657, 0.0151], ["N", 0.3338, 0.9982, 0.0146], ["N", 0.1687, 0.1668, 0.0148], ["N", 0.3375, 0.499, 0.0154], ["N", 0.505, 0.8365, 0.015], ["N", 0.5044, 0.3285, 0.0137], ["N", 0.6701, 0.6643, 0.0145], ["N", 0.8354, 0.9957, 0.0148], ["N", 0.6713, 0.1666, 0.0146], ["N", 0.8389, 0.5006, 0.0146], ["N", 0.0051, 0.8342, 0.013], ["N", 0.0005, 0.3313, 0.0134], ["Ga", 0.1659, 0.6666, 0.0583], ["Ga", 0.333, 0.9995, 0.0579], ["Ga", 0.1668, 0.1665, 0.058], ["Ga", 0.3338, 0.4992, 0.0585], ["Ga", 0.5013, 0.8346, 0.0585], ["Ga", 0.5008, 0.3323, 0.0578], ["Ga", 0.6676, 0.6664, 0.0579], ["Ga", 0.8338, 0.9996, 0.0581], ["Ga", 0.6675, 0.1671, 0.0579], ["Ga", 0.8342, 0.5002, 0.0577], ["Ga", 0.0009, 0.8335, 0.0572], ["Ga", 0.9999, 0.3333, 0.0575], ["N", 0.0, 0.5, 0.0723], ["N", 0.1667, 0.8333, 0.0723], ["N", 0.0, 0.0, 0.0723], ["N", 0.1667, 0.3333, 0.0723], ["N", 0.3333, 0.6667, 0.0723], ["N", 0.3333, 0.1667, 0.0723], ["N", 0.5, 0.5, 0.0723], ["N", 0.6667, 0.8333, 0.0723], ["N", 0.5, 0.0, 0.0723], ["N", 0.6667, 0.3333, 0.0723], ["N", 0.8333, 0.6667, 0.0723], ["N", 0.8333, 0.1667, 0.0723], ["Ga", 0.0, 0.5, 0.1161], ["Ga", 0.1667, 0.8333, 0.1161], ["Ga", 0.0, 0.0, 0.1161], ["Ga", 0.1667, 0.3333, 0.1161], ["Ga", 0.3333, 0.6667, 0.1161], ["Ga", 0.3333, 0.1667, 0.1161], ["Ga", 0.5, 0.5, 0.1161], ["Ga", 0.6667, 0.8333, 0.1161], ["Ga", 0.5, 0.0, 0.1161], ["Ga", 0.6667, 0.3333, 0.1161], ["Ga", 0.8333, 0.6667, 0.1161], ["Ga", 0.8333, 0.1667, 0.1161], ["N", 0.1667, 0.6667, 0.1304], ["N", 0.3333, 1.0, 0.1304], ["N", 0.1667, 0.1667, 0.1304], ["N", 0.3333, 0.5, 0.1304], ["N", 0.5, 0.8333, 0.1304], ["N", 0.5, 0.3333, 0.1304], ["N", 0.6667, 0.6667, 0.1304], ["N", 0.8333, 1.0, 0.1304], ["N", 0.6667, 0.1667, 0.1304], ["N", 0.8333, 0.5, 0.1304], ["N", 0.0, 0.8333, 0.1304], ["N", 1.0, 0.3333, 0.1304], ["Ga", 0.1667, 0.6667, 0.1741], ["Ga", 0.3333, 1.0, 0.1741], ["Ga", 0.1667, 0.1667, 0.1741], ["Ga", 0.3333, 0.5, 0.1741], ["Ga", 0.5, 0.8333, 0.1741], ["Ga", 0.5, 0.3333, 0.1741], ["Ga", 0.6667, 0.6667, 0.1741], ["Ga", 0.8333, 1.0, 0.1741], ["Ga", 0.6667, 0.1667, 0.1741], ["Ga", 0.8333, 0.5, 0.1741], ["Ga", 0.0, 0.8333, 0.1741], ["Ga", 1.0, 0.3333, 0.1741], ["N", 0.0, 0.5, 0.1884], ["N", 0.1667, 0.8333, 0.1884], ["N", 0.0, 0.0, 0.1884], ["N", 0.1667, 0.3333, 0.1884], ["N", 0.3333, 0.6667, 0.1884], ["N", 0.3333, 0.1667, 0.1884], ["N", 0.5, 0.5, 0.1884], ["N", 0.6667, 0.8333, 0.1884], ["N", 0.5, 0.0, 0.1884], ["N", 0.6667, 0.3333, 0.1884], ["N", 0.8333, 0.6667, 0.1884], ["N", 0.8333, 0.1667, 0.1884], ["Ga", 0.0, 0.5, 0.2322], ["Ga", 0.1667, 0.8333, 0.2322], ["Ga", 0.0, 0.0, 0.2322], ["Ga", 0.1667, 0.3333, 0.2322], ["Ga", 0.3333, 0.6667, 0.2322], ["Ga", 0.3333, 0.1667, 0.2322], ["Ga", 0.5, 0.5, 0.2322], ["Ga", 0.6667, 0.8333, 0.2322], ["Ga", 0.5, 0.0, 0.2322], ["Ga", 0.6667, 0.3333, 0.2322], ["Ga", 0.8333, 0.6667, 0.2322], ["Ga", 0.8333, 0.1667, 0.2322], ["N", 0.1667, 0.6667, 0.2465], ["N", 0.3333, 1.0, 0.2465], ["N", 0.1667, 0.1667, 0.2465], ["N", 0.3333, 0.5, 0.2465], ["N", 0.5, 0.8333, 0.2465], ["N", 0.5, 0.3333, 0.2465], ["N", 0.6667, 0.6667, 0.2465], ["N", 0.8333, 1.0, 0.2465], ["N", 0.6667, 0.1667, 0.2465], ["N", 0.8333, 0.5, 0.2465], ["N", 0.0, 0.8333, 0.2465], ["N", 1.0, 0.3333, 0.2465], ["H", 0.3333, 1.0, 0.2693], ["H", 0.1667, 0.1667, 0.2693], ["H", 0.3333, 0.5, 0.2693], ["H", 0.5, 0.8333, 0.2693], ["H", 0.6667, 0.6667, 0.2693], ["H", 0.6667, 0.1667, 0.2693], ["H", 0.8333, 0.5, 0.2693], ["H", 0.0, 0.8333, 0.2693], ["H", 1.0, 0.3333, 0.2693], ["Zr", 0.1689, 0.1881, 0.9331], ["O", 0.1851, 0.0298, 0.9082], ["O", 0.6097, 0.3059, 0.6663], ["O", 0.1081, 0.3409, 0.7213], ["Zr", 0.8209, 0.9537, 0.9316], ["O", 0.5089, 0.5106, 0.6672], ["O", 0.5449, 0.2313, 0.7223], ["O", 0.4665, 0.6135, 0.7795], ["Zr", 0.6807, 0.1672, 0.9348], ["Zr", 0.4851, 0.793, 0.6905], ["Zr", 0.527, 0.8525, 0.8803], ["O", 0.7058, 0.5199, 0.9023], ["O", 0.3038, 0.8461, 0.8106], ["Ti", 0.8796, 0.6744, 0.8071], ["Zr", 0.9522, 0.2102, 0.7542], ["O", 0.5302, 0.9836, 0.851], ["O", 0.8568, 0.6758, 0.7647], ["O", 0.1068, 0.3882, 0.87], ["Zr", 0.851, 0.8621, 0.6928], ["O", 0.7035, 0.3746, 0.8388], ["O", 0.3124, 0.2051, 0.6701], ["O", 0.6592, 0.8106, 0.959], ["O", 0.7526, 0.8103, 0.7338], ["O", 0.5917, 0.7234, 0.9026], ["Zr", 0.5219, 0.3649, 0.8209], ["O", 0.3716, 0.8551, 0.9079], ["O", 0.1943, 0.8982, 0.8615], ["O", 0.3401, 0.3422, 0.9034], ["O", 0.8457, 0.7007, 0.6695], ["O", 0.5038, 0.0349, 0.9602], ["O", 0.3123, 0.5779, 0.9087], ["O", 0.5249, 0.869, 0.7313], ["Zr", 0.1385, 0.1933, 0.6948], ["O", 0.0332, 0.515, 0.6686], ["O", 0.0384, 0.641, 0.9067], ["O", 0.9343, 0.3797, 0.7685], ["O", 0.8228, 0.2168, 0.6672], ["O", 0.8689, 0.8425, 0.901], ["O", 0.9609, 0.0712, 0.786], ["Zr", 0.0431, 0.935, 0.8722], ["O", 0.3109, 0.2743, 0.7243], ["Zr", 0.4125, 0.1968, 0.7561], ["Zr", 0.956, 0.9009, 0.759], ["Zr", 0.5924, 0.0302, 0.7568], ["O", 0.889, 0.742, 0.8488], ["O", 0.9891, 0.1308, 0.906], ["O", 0.7218, 0.3426, 0.9589], ["Zr", 0.7911, 0.3208, 0.8076], ["O", 0.8335, 0.3196, 0.9065], ["O", 0.492, 0.9524, 0.6699], ["O", 0.0002, 0.0261, 0.6675], ["Zr", 0.3107, 0.4647, 0.8685], ["O", 0.1836, 0.0528, 0.7626], ["O", 0.0457, 0.0709, 0.843], ["Zr", 0.6548, 0.6431, 0.7626], ["O", 0.6931, 0.8513, 0.8519], ["O", 0.5034, 0.4902, 0.96], ["O", 0.0316, 0.5256, 0.9579], ["Zr", 0.199, 0.6614, 0.9296], ["O", 0.3931, 0.6665, 0.8487], ["Ti", 0.219, 0.9086, 0.7824], ["Zr", 0.5196, 0.3428, 0.8932], ["O", 0.7605, 0.1564, 0.7297], ["O", 0.8508, 0.6521, 0.959], ["O", 0.1797, 0.3302, 0.9598], ["O", 0.9921, 0.8319, 0.7174], ["O", 0.2236, 0.5827, 0.7794], ["O", 0.9749, 0.0634, 0.7253], ["O", 0.6682, 0.8292, 0.67], ["Zr", 0.8659, 0.527, 0.9311], ["O", 0.3133, 0.6497, 0.6662], ["O", 0.7681, 0.1306, 0.7853], ["O", 0.303, 0.1413, 0.9591], ["O", 0.1301, 0.761, 0.7597], ["O", 0.3422, 0.5824, 0.7166], ["O", 0.0391, 0.8616, 0.8], ["Zr", 0.3211, 0.4514, 0.7508], ["O", 0.3979, 0.0061, 0.7608], ["O", 0.5367, 0.4944, 0.7331], ["O", 0.598, 0.2593, 0.7872], ["O", 0.821, 0.476, 0.7068], ["Zr", 0.7719, 0.9782, 0.814], ["O", 0.7808, 0.8245, 0.7926], ["Zr", 0.4762, 0.6277, 0.9397], ["O", 0.5318, 0.4978, 0.8604], ["Zr", 0.715, 0.6846, 0.8726], ["O", 0.6745, 0.559, 0.8055], ["O", 0.5122, 0.1724, 0.9124], ["O", 0.1612, 0.35, 0.6672], ["Zr", 0.3935, 0.7199, 0.8052], ["O", 0.1516, 0.3097, 0.7764], ["Zr", 0.4913, 0.3637, 0.6931], ["Zr", 0.3706, 0.0143, 0.8428], ["O", 0.8047, 0.1165, 0.9593], ["O", 0.5715, 0.8946, 0.794], ["Zr", 0.9207, 0.2386, 0.8797], ["O", 0.3494, 0.674, 0.9628], ["O", 0.838, 0.194, 0.8387], ["O", 0.9448, 0.5531, 0.8045], ["O", 0.296, 0.3371, 0.834], ["Ti", 0.0679, 0.5701, 0.7645], ["Zr", 0.9953, 0.6654, 0.6958], ["Zr", 0.1716, 0.1755, 0.8055], ["O", 0.4495, 0.2193, 0.8574], ["Ti", 0.1716, 0.5041, 0.6922], ["O", 0.0946, 0.5762, 0.7227], ["Zr", 0.3314, 0.0004, 0.9318], ["Zr", 0.7362, 0.2791, 0.6973], ["O", 0.3196, 0.1029, 0.8089], ["O", 0.6978, 0.0172, 0.9053], ["O", 0.1358, 0.797, 0.6681], ["O", 0.9955, 0.0183, 0.9581], ["O", 0.3996, 0.3397, 0.7822], ["O", 0.2077, 0.8297, 0.9576]]}, "structure_after_r2scan": {"lattice_angstrom": [[9.567, 5.524, 0.0], [-9.567, 5.524, 0.0], [0.0, 0.0, 44.748]], "sites_fractional": [["Ga", 0.0039, 0.5015, 0.6273], ["Ga", 0.165, 0.8326, 0.6281], ["Ga", 0.0012, 0.005, 0.6252], ["Ga", 0.1671, 0.3378, 0.6249], ["Ga", 0.3286, 0.6661, 0.6248], ["Ga", 0.3322, 0.1723, 0.6287], ["Ga", 0.5007, 0.5042, 0.6264], ["Ga", 0.6668, 0.8349, 0.6268], ["Ga", 0.4984, 0.9976, 0.6297], ["Ga", 0.6598, 0.3309, 0.6261], ["Ga", 0.8341, 0.6711, 0.6276], ["Ga", 0.831, 0.1732, 0.6281], ["N", 0.165, 0.6686, 0.6114], ["N", 0.3331, 0.0035, 0.6152], ["N", 0.1674, 0.1705, 0.6122], ["N", 0.3342, 0.5023, 0.6117], ["N", 0.4996, 0.8328, 0.6128], ["N", 0.4964, 0.3353, 0.612], ["N", 0.6689, 0.6703, 0.6126], ["N", 0.8317, 0.0046, 0.6135], ["N", 0.6608, 0.1643, 0.6128], ["N", 0.833, 0.501, 0.6147], ["N", 0.0002, 0.8371, 0.6126], ["N", 0.9992, 0.3349, 0.612], ["Ga", 0.1662, 0.667, 0.5686], ["Ga", 0.3337, 0.0007, 0.5704], ["Ga", 0.1675, 0.1673, 0.5688], ["Ga", 0.3338, 0.5004, 0.5685], ["Ga", 0.5002, 0.8338, 0.5692], ["Ga", 0.499, 0.3332, 0.569], ["Ga", 0.6672, 0.6672, 0.5691], ["Ga", 0.8328, 0.001, 0.5694], ["Ga", 0.6654, 0.1656, 0.5694], ["Ga", 0.8336, 0.5003, 0.5698], ["Ga", 0.0004, 0.8335, 0.5691], ["Ga", 0.9995, 0.3335, 0.5689], ["N", 0.0, 0.5, 0.5547], ["N", 0.1667, 0.8333, 0.5547], ["N", 0.0, 0.0, 0.5547], ["N", 0.1667, 0.3333, 0.5547], ["N", 0.3333, 0.6667, 0.5547], ["N", 0.3333, 0.1667, 0.5547], ["N", 0.5, 0.5, 0.5547], ["N", 0.6667, 0.8333, 0.5547], ["N", 0.5, 0.0, 0.5547], ["N", 0.6667, 0.3333, 0.5547], ["N", 0.8333, 0.6667, 0.5547], ["N", 0.8333, 0.1667, 0.5547], ["Ga", 0.0, 0.5, 0.5109], ["Ga", 0.1667, 0.8333, 0.5109], ["Ga", 0.0, 0.0, 0.5109], ["Ga", 0.1667, 0.3333, 0.5109], ["Ga", 0.3333, 0.6667, 0.5109], ["Ga", 0.3333, 0.1667, 0.5109], ["Ga", 0.5, 0.5, 0.5109], ["Ga", 0.6667, 0.8333, 0.5109], ["Ga", 0.5, 0.0, 0.5109], ["Ga", 0.6667, 0.3333, 0.5109], ["Ga", 0.8333, 0.6667, 0.5109], ["Ga", 0.8333, 0.1667, 0.5109], ["N", 0.1667, 0.6667, 0.4966], ["N", 0.3333, 1.0, 0.4966], ["N", 0.1667, 0.1667, 0.4966], ["N", 0.3333, 0.5, 0.4966], ["N", 0.5, 0.8333, 0.4966], ["N", 0.5, 0.3333, 0.4966], ["N", 0.6667, 0.6667, 0.4966], ["N", 0.8333, 1.0, 0.4966], ["N", 0.6667, 0.1667, 0.4966], ["N", 0.8333, 0.5, 0.4966], ["N", 0.0, 0.8333, 0.4966], ["N", 1.0, 0.3333, 0.4966], ["Ga", 0.1667, 0.6667, 0.4529], ["Ga", 0.3333, 1.0, 0.4529], ["Ga", 0.1667, 0.1667, 0.4529], ["Ga", 0.3333, 0.5, 0.4529], ["Ga", 0.5, 0.8333, 0.4529], ["Ga", 0.5, 0.3333, 0.4529], ["Ga", 0.6667, 0.6667, 0.4529], ["Ga", 0.8333, 1.0, 0.4529], ["Ga", 0.6667, 0.1667, 0.4529], ["Ga", 0.8333, 0.5, 0.4529], ["Ga", 0.0, 0.8333, 0.4529], ["Ga", 1.0, 0.3333, 0.4529], ["N", 0.0, 0.5, 0.4386], ["N", 0.1667, 0.8333, 0.4386], ["N", 0.0, 0.0, 0.4386], ["N", 0.1667, 0.3333, 0.4386], ["N", 0.3333, 0.6667, 0.4386], ["N", 0.3333, 0.1667, 0.4386], ["N", 0.5, 0.5, 0.4386], ["N", 0.6667, 0.8333, 0.4386], ["N", 0.5, 0.0, 0.4386], ["N", 0.6667, 0.3333, 0.4386], ["N", 0.8333, 0.6667, 0.4386], ["N", 0.8333, 0.1667, 0.4386], ["Ga", 0.0, 0.5, 0.3949], ["Ga", 0.1667, 0.8333, 0.3949], ["Ga", 0.0, 0.0, 0.3949], ["Ga", 0.1667, 0.3333, 0.3949], ["Ga", 0.3333, 0.6667, 0.3949], ["Ga", 0.3333, 0.1667, 0.3949], ["Ga", 0.5, 0.5, 0.3949], ["Ga", 0.6667, 0.8333, 0.3949], ["Ga", 0.5, 0.0, 0.3949], ["Ga", 0.6667, 0.3333, 0.3949], ["Ga", 0.8333, 0.6667, 0.3949], ["Ga", 0.8333, 0.1667, 0.3949], ["N", 0.1667, 0.6667, 0.3805], ["N", 0.3333, 1.0, 0.3805], ["N", 0.1667, 0.1667, 0.3805], ["N", 0.3333, 0.5, 0.3805], ["N", 0.5, 0.8333, 0.3805], ["N", 0.5, 0.3333, 0.3805], ["N", 0.6667, 0.6667, 0.3805], ["N", 0.8333, 1.0, 0.3805], ["N", 0.6667, 0.1667, 0.3805], ["N", 0.8333, 0.5, 0.3805], ["N", 0.0, 0.8333, 0.3805], ["N", 1.0, 0.3333, 0.3805], ["H", 0.3333, 1.0, 0.3578], ["H", 0.1667, 0.1667, 0.3578], ["H", 0.3333, 0.5, 0.3578], ["H", 0.5, 0.8333, 0.3578], ["H", 0.6667, 0.6667, 0.3578], ["H", 0.6667, 0.1667, 0.3578], ["H", 0.8333, 0.5, 0.3578], ["H", 0.0, 0.8333, 0.3578], ["H", 1.0, 0.3333, 0.3578], ["Ga", 0.0031, 0.4998, 0.9986], ["Ga", 0.1689, 0.8298, 0.9988], ["Ga", 0.0002, 0.9997, 0.999], ["Ga", 0.1681, 0.3345, 0.9999], ["Ga", 0.3342, 0.6659, 0.0033], ["Ga", 0.3302, 0.1638, 0.0003], ["Ga", 0.5016, 0.494, 0.0008], ["Ga", 0.6665, 0.83, 0.0018], ["Ga", 0.4998, 0.0012, 0.0008], ["Ga", 0.6742, 0.334, 0.9997], ["Ga", 0.8351, 0.6644, 0.9988], ["Ga", 0.8325, 0.1595, 0.9994], ["N", 0.1668, 0.6652, 0.0149], ["N", 0.3313, 0.9977, 0.0144], ["N", 0.1653, 0.1659, 0.0145], ["N", 0.3358, 0.4981, 0.0151], ["N", 0.5021, 0.8355, 0.0149], ["N", 0.5024, 0.3276, 0.0135], ["N", 0.6683, 0.6631, 0.0145], ["N", 0.834, 0.9957, 0.0147], ["N", 0.6693, 0.1655, 0.0145], ["N", 0.8378, 0.5002, 0.0144], ["N", 0.0032, 0.8337, 0.0126], ["N", 0.9981, 0.3305, 0.0131], ["Ga", 0.1657, 0.6665, 0.0582], ["Ga", 0.3326, 0.9994, 0.0579], ["Ga", 0.1661, 0.1664, 0.0578], ["Ga", 0.3334, 0.4991, 0.0584], ["Ga", 0.5007, 0.8344, 0.0584], ["Ga", 0.5006, 0.3322, 0.0577], ["Ga", 0.6674, 0.666, 0.058], ["Ga", 0.834, 0.9999, 0.0581], ["Ga", 0.6674, 0.1669, 0.0579], ["Ga", 0.8342, 0.5003, 0.0577], ["Ga", 0.0005, 0.8336, 0.057], ["Ga", 0.9995, 0.3332, 0.0573], ["N", 0.0, 0.5, 0.0723], ["N", 0.1667, 0.8333, 0.0723], ["N", 0.0, 0.0, 0.0723], ["N", 0.1667, 0.3333, 0.0723], ["N", 0.3333, 0.6667, 0.0723], ["N", 0.3333, 0.1667, 0.0723], ["N", 0.5, 0.5, 0.0723], ["N", 0.6667, 0.8333, 0.0723], ["N", 0.5, 0.0, 0.0723], ["N", 0.6667, 0.3333, 0.0723], ["N", 0.8333, 0.6667, 0.0723], ["N", 0.8333, 0.1667, 0.0723], ["Ga", 0.0, 0.5, 0.1161], ["Ga", 0.1667, 0.8333, 0.1161], ["Ga", 0.0, 0.0, 0.1161], ["Ga", 0.1667, 0.3333, 0.1161], ["Ga", 0.3333, 0.6667, 0.1161], ["Ga", 0.3333, 0.1667, 0.1161], ["Ga", 0.5, 0.5, 0.1161], ["Ga", 0.6667, 0.8333, 0.1161], ["Ga", 0.5, 0.0, 0.1161], ["Ga", 0.6667, 0.3333, 0.1161], ["Ga", 0.8333, 0.6667, 0.1161], ["Ga", 0.8333, 0.1667, 0.1161], ["N", 0.1667, 0.6667, 0.1304], ["N", 0.3333, 1.0, 0.1304], ["N", 0.1667, 0.1667, 0.1304], ["N", 0.3333, 0.5, 0.1304], ["N", 0.5, 0.8333, 0.1304], ["N", 0.5, 0.3333, 0.1304], ["N", 0.6667, 0.6667, 0.1304], ["N", 0.8333, 1.0, 0.1304], ["N", 0.6667, 0.1667, 0.1304], ["N", 0.8333, 0.5, 0.1304], ["N", 0.0, 0.8333, 0.1304], ["N", 1.0, 0.3333, 0.1304], ["Ga", 0.1667, 0.6667, 0.1741], ["Ga", 0.3333, 1.0, 0.1741], ["Ga", 0.1667, 0.1667, 0.1741], ["Ga", 0.3333, 0.5, 0.1741], ["Ga", 0.5, 0.8333, 0.1741], ["Ga", 0.5, 0.3333, 0.1741], ["Ga", 0.6667, 0.6667, 0.1741], ["Ga", 0.8333, 1.0, 0.1741], ["Ga", 0.6667, 0.1667, 0.1741], ["Ga", 0.8333, 0.5, 0.1741], ["Ga", 0.0, 0.8333, 0.1741], ["Ga", 1.0, 0.3333, 0.1741], ["N", 0.0, 0.5, 0.1884], ["N", 0.1667, 0.8333, 0.1884], ["N", 0.0, 0.0, 0.1884], ["N", 0.1667, 0.3333, 0.1884], ["N", 0.3333, 0.6667, 0.1884], ["N", 0.3333, 0.1667, 0.1884], ["N", 0.5, 0.5, 0.1884], ["N", 0.6667, 0.8333, 0.1884], ["N", 0.5, 0.0, 0.1884], ["N", 0.6667, 0.3333, 0.1884], ["N", 0.8333, 0.6667, 0.1884], ["N", 0.8333, 0.1667, 0.1884], ["Ga", 0.0, 0.5, 0.2322], ["Ga", 0.1667, 0.8333, 0.2322], ["Ga", 0.0, 0.0, 0.2322], ["Ga", 0.1667, 0.3333, 0.2322], ["Ga", 0.3333, 0.6667, 0.2322], ["Ga", 0.3333, 0.1667, 0.2322], ["Ga", 0.5, 0.5, 0.2322], ["Ga", 0.6667, 0.8333, 0.2322], ["Ga", 0.5, 0.0, 0.2322], ["Ga", 0.6667, 0.3333, 0.2322], ["Ga", 0.8333, 0.6667, 0.2322], ["Ga", 0.8333, 0.1667, 0.2322], ["N", 0.1667, 0.6667, 0.2465], ["N", 0.3333, 1.0, 0.2465], ["N", 0.1667, 0.1667, 0.2465], ["N", 0.3333, 0.5, 0.2465], ["N", 0.5, 0.8333, 0.2465], ["N", 0.5, 0.3333, 0.2465], ["N", 0.6667, 0.6667, 0.2465], ["N", 0.8333, 1.0, 0.2465], ["N", 0.6667, 0.1667, 0.2465], ["N", 0.8333, 0.5, 0.2465], ["N", 0.0, 0.8333, 0.2465], ["N", 1.0, 0.3333, 0.2465], ["H", 0.3333, 1.0, 0.2693], ["H", 0.1667, 0.1667, 0.2693], ["H", 0.3333, 0.5, 0.2693], ["H", 0.5, 0.8333, 0.2693], ["H", 0.6667, 0.6667, 0.2693], ["H", 0.6667, 0.1667, 0.2693], ["H", 0.8333, 0.5, 0.2693], ["H", 0.0, 0.8333, 0.2693], ["H", 1.0, 0.3333, 0.2693], ["Zr", 0.1561, 0.1837, 0.9332], ["O", 0.1868, 0.0389, 0.9065], ["O", 0.6133, 0.3052, 0.6664], ["O", 0.1102, 0.3397, 0.7202], ["Zr", 0.8068, 0.9435, 0.9297], ["O", 0.5109, 0.5084, 0.6671], ["O", 0.5493, 0.233, 0.7225], ["O", 0.4752, 0.6163, 0.7792], ["Zr", 0.6726, 0.1628, 0.9348], ["Zr", 0.4897, 0.7963, 0.6907], ["Zr", 0.5077, 0.8331, 0.8816], ["O", 0.6991, 0.5158, 0.9023], ["O", 0.3088, 0.8468, 0.8111], ["Ti", 0.8897, 0.6759, 0.8071], ["Zr", 0.9596, 0.209, 0.7532], ["O", 0.5191, 0.9694, 0.8528], ["O", 0.8638, 0.6755, 0.7646], ["O", 0.1041, 0.3991, 0.877], ["Zr", 0.8556, 0.8631, 0.6925], ["O", 0.7242, 0.3846, 0.8376], ["O", 0.3169, 0.2051, 0.6698], ["O", 0.6546, 0.8095, 0.9601], ["O", 0.7586, 0.8091, 0.7332], ["O", 0.6109, 0.7388, 0.9047], ["Zr", 0.5472, 0.366, 0.8205], ["O", 0.3581, 0.8617, 0.9068], ["O", 0.1836, 0.897, 0.8602], ["O", 0.3329, 0.3478, 0.9037], ["O", 0.8491, 0.701, 0.669], ["O", 0.4962, 0.0321, 0.9601], ["O", 0.3408, 0.6166, 0.9056], ["O", 0.5295, 0.8726, 0.7316], ["Zr", 0.1449, 0.1941, 0.6943], ["O", 0.0375, 0.5136, 0.6683], ["O", 0.0335, 0.6373, 0.9065], ["O", 0.9458, 0.3824, 0.7677], ["O", 0.8239, 0.2139, 0.6672], ["O", 0.8719, 0.8386, 0.9007], ["O", 0.9717, 0.0706, 0.7839], ["Zr", 0.0358, 0.9367, 0.8716], ["O", 0.3163, 0.2756, 0.7244], ["Zr", 0.4164, 0.1977, 0.7564], ["Zr", 0.9652, 0.8995, 0.7582], ["Zr", 0.6008, 0.0308, 0.7583], ["O", 0.8875, 0.7403, 0.8484], ["O", 0.9788, 0.1217, 0.9048], ["O", 0.7179, 0.3402, 0.959], ["Zr", 0.8087, 0.323, 0.8066], ["O", 0.8228, 0.317, 0.9068], ["O", 0.4972, 0.9544, 0.6697], ["O", 0.0046, 0.0272, 0.6669], ["Zr", 0.3032, 0.4623, 0.8684], ["O", 0.1925, 0.0515, 0.7613], ["O", 0.0129, 0.0537, 0.8401], ["Zr", 0.6628, 0.6456, 0.7628], ["O", 0.6893, 0.8436, 0.8513], ["O", 0.4983, 0.4876, 0.9596], ["O", 0.0288, 0.5262, 0.9575], ["Zr", 0.1965, 0.6662, 0.9291], ["O", 0.3934, 0.6628, 0.8475], ["Ti", 0.2275, 0.9101, 0.7827], ["Zr", 0.511, 0.3437, 0.8938], ["O", 0.7665, 0.1575, 0.7303], ["O", 0.8448, 0.6497, 0.9586], ["O", 0.1706, 0.3297, 0.9592], ["O", 0.9964, 0.831, 0.7165], ["O", 0.2353, 0.5868, 0.778], ["O", 0.9808, 0.0624, 0.7243], ["O", 0.6713, 0.8298, 0.6698], ["Zr", 0.8606, 0.5233, 0.9311], ["O", 0.3192, 0.6515, 0.6662], ["O", 0.7835, 0.1313, 0.7858], ["O", 0.2924, 0.1405, 0.9593], ["O", 0.1364, 0.7643, 0.7591], ["O", 0.3467, 0.5814, 0.7164], ["O", 0.0452, 0.862, 0.7996], ["Zr", 0.3301, 0.4558, 0.7511], ["O", 0.4073, 0.0101, 0.7619], ["O", 0.5417, 0.4934, 0.7338], ["O", 0.6092, 0.2583, 0.7876], ["O", 0.8257, 0.4749, 0.7062], ["Zr", 0.7933, 0.981, 0.8154], ["O", 0.7887, 0.8272, 0.7919], ["Zr", 0.4812, 0.6328, 0.9403], ["O", 0.5274, 0.4947, 0.8599], ["Zr", 0.7128, 0.683, 0.8719], ["O", 0.6832, 0.5627, 0.8054], ["O", 0.5048, 0.1738, 0.9129], ["O", 0.1675, 0.3509, 0.6667], ["Zr", 0.4045, 0.7258, 0.8049], ["O", 0.1601, 0.3098, 0.7753], ["Zr", 0.4966, 0.3641, 0.6934], ["Zr", 0.3673, 0.0112, 0.8447], ["O", 0.798, 0.1128, 0.9588], ["O", 0.5814, 0.8994, 0.7946], ["Zr", 0.9169, 0.2419, 0.8809], ["O", 0.3434, 0.6676, 0.9622], ["O", 0.8498, 0.2053, 0.8388], ["O", 0.9574, 0.5566, 0.8036], ["O", 0.2593, 0.3267, 0.8358], ["Ti", 0.0782, 0.5743, 0.764], ["Zr", 0.9996, 0.665, 0.6954], ["Zr", 0.173, 0.1747, 0.8051], ["O", 0.4588, 0.2243, 0.8568], ["Ti", 0.1763, 0.5036, 0.6919], ["O", 0.1029, 0.5802, 0.7221], ["Zr", 0.3247, 0.0037, 0.932], ["Zr", 0.7391, 0.2768, 0.6975], ["O", 0.3144, 0.0954, 0.81], ["O", 0.6867, 0.0122, 0.9056], ["O", 0.1391, 0.7969, 0.6676], ["O", 0.9863, 0.0135, 0.9572], ["O", 0.4049, 0.3366, 0.7844], ["O", 0.2017, 0.8283, 0.9572]]}, "definitions": "The barrier for holes is the channel's valence edge less the insulator's, and that for electrons is the insulator's conduction edge less the channel's. By our own rule, the glass's valence edge passes over one filled level for every 20 anions, which in oxides usually puts it 0.2 to 0.7 eV under the highest, and with nitrogen can put it further. Its conduction edge passes over up to as many empty levels that are spread over fewer than ten atoms.", "run_times": ["r²SCAN and HSE06 on the channel's crystal (4 atoms): 11 s on 16 vCPUs (Intel Xeon).", "melt, quench and vibrations of the glass with PET-MAD, 6 runs (99 atoms): 1,673 to 2,534 s each on 4 vCPUs (AMD EPYC, Intel Xeon).", "r²SCAN relaxation of the glass in the DFT code, 6 runs (99 atoms): 88 to 442 s each on 16 vCPUs (AMD EPYC, Intel Xeon).", "levels of the glass in the DFT code, once with HSE06 and twice with dielectric-dependent PBE0, 6 runs (99 atoms): 208 to 513 s each on 16 vCPUs (AMD EPYC, Intel Xeon).", "melt and quench of the insulator on the channel with PET-MAD, 10 runs (282 atoms): 1,177 to 1,842 s each on 16 vCPUs (AMD EPYC).", "r²SCAN relaxation of the stack in the DFT code, 10 runs (372 atoms): 334 to 825 s each on 16 vCPUs (AMD EPYC, Intel Xeon)."]}